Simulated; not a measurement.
{"formula": "Mg2CuAg5", "space_group": "Pbam", "property": "relaxed structure and formation energy", "method": {"name": "r²SCAN", "program": "dft", "known_error": "On alloys and other crystals with few anions or none in our tests, it missed measured formation enthalpies by 0.05 eV per atom and volumes by 1.5% on average. Its competing phases and elements may have used any of our builds. Put on one zero, their energies agreed within 0.13 meV per atom in nine of ten, but about one magnetic run in fifty ended in another state."}, "notes": ["A learned potential took the relaxation's first steps, and DFT finished it. No distortion of lower symmetry was looked for, except any that an order of spins or orbitals brings, so the crystal may be unstable against one.", "The hull is built from a list of measured and predicted phases of these elements, in the same method. Most of those were relaxed by a learned potential and then loosely by DFT, which in a few left the potential's cell as it was.", "In our tests the cohesive energies of 22 transition metals missed by 0.4 eV per atom on average, and a compound carries its elements' errors in proportion.", "The states at the Fermi level are averaged over about 0.1 eV.", "A label such as Ag1 counts that element's sites, in the structure's order.", "The formation energy is relative to hcp Mg, fcc Cu and fcc Ag.", "Our list of phases has no other structure of this formula, so none was compared."], "structure": {"cell": {"a": 5.736, "b": 11.454, "c": 4.071}, "sites": [["Mg", "4g", 0.2443, 0.3755, 0], ["Cu", "2b", 0, 0, 0.5], ["Ag", "2d", 0, 0.5, 0.5], ["Ag", "4g", 0.2353, 0.119, 0], ["Ag", "4h", 0.0111, 0.7546, 0.5]], "relaxed_in": "r²SCAN", "before_relaxation": {"source": "a calculated one from the Alexandria database", "space_group": "Pbam", "cell": {"a": 5.858, "b": 11.7, "c": 4.058}, "sites": [["Mg", "4g", 0.2445, 0.3756, 0], ["Cu", "2b", 0, 0, 0.5], ["Ag", "2d", 0, 0.5, 0.5], ["Ag", "4g", 0.2343, 0.1189, 0], ["Ag", "4h", 0.0117, 0.7537, 0.5]]}}, "values": {"formation_energy_eV_per_atom": -0.083, "energy_above_hull_meV_per_atom": 41, "cohesive_energy_eV_per_atom": 2.79, "band_gap_eV": 0.0, "states_at_fermi_level_per_eV_per_atom": 0.3, "unenhanced_sommerfeld_coefficient_mJ_per_K2_per_mol_of_atoms": 0.7, "density_g_per_cm3": 8.09, "volume_Å3_per_atom": 16.72, "magnetic_order": "none", "dimensions_of_bonding": 3, "is_polar": false, "nearest_neighbours_Å": {"Mg–Ag": 2.79, "Cu–Ag": 2.8}, "neighbours": {"Mg": "10 Ag at 2.79 to 2.94 Å and 2 Cu at 2.89 Å [cuboctahedron]", "Cu": "8 Ag (4 at 2.80, 2 at 2.81 and 2 at 2.87 Å) and 4 Mg at 2.89 Å [cuboctahedron]", "Ag1": "4 Mg at 2.85 Å, 2 Cu at 2.87 Å and 6 Ag (4 at 2.88 and 2 at 2.92 Å) [cuboctahedron]", "Ag2": "4 Mg at 2.79 to 2.94 Å, 2 Cu at 2.80 Å and 6 Ag (2 at 2.87, 2 at 2.88 and 2 at 2.94 Å) [cuboctahedron]", "Ag3": "1 Cu at 2.81 Å, 4 Mg (2 at 2.83 and 2 at 2.92 Å) and 7 Ag (4 at 2.87, 1 at 2.92 and 2 at 2.94 Å) [cuboctahedron]"}, "shortest_distances_of_other_pairs_Å": {"Mg–Mg": 4.0}, "lowest_mixture_of_other_formulas": [{"formula": "MgAg3", "space_group": "Cmcm", "share_of_atoms": 0.833, "formation_energy_eV_per_atom": -0.13, "structure_is_by_analogy": true}, {"formula": "MgCu2", "space_group": "Fd-3m", "share_of_atoms": 0.125, "formation_energy_eV_per_atom": -0.126, "structure_is_from": "the Materials Project"}, {"formula": "Cu", "share_of_atoms": 0.042}], "energy_above_that_mixture_meV_per_atom": 41}, "notes_on_the_results": {"notes": ["No lower state came from starting with parallel spins."]}, "run_times": {"relaxation_and_ground_state": ["The learned potential PET-MAD, first guess at the structure, which DFT may not use (16 atoms): 17 s on 4 vCPUs (AMD EPYC).", "r²SCAN single point, 2 runs (16 atoms): 40 s (150 k-points, light settings) and 45 s (32 k-points, spin-polarised) on 4 vCPUs (Intel Xeon).", "r²SCAN single point, 3 runs (16 atoms): from 10 s (150 k-points, spin-polarised, light settings) to 26 s (324 k-points) on 16 vCPUs (Intel Xeon), summing to 57 s.", "r²SCAN relaxation, 2 runs (16 atoms): 16 s (140 k-points, 5 steps) and 39 s (324 k-points, 4 steps) on 16 vCPUs (Intel Xeon).", "r²SCAN single point with band energies (16 atoms, 180 k-points, bands at 156 k-points): 15 s on 16 vCPUs (AMD EPYC).", "Together these used 41 vCPU-minutes."]}}